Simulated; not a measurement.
{"formula": "CoI2", "space_group": "P-3m1", "property": "the band gap in LAK, TASK, mTASK or HLE17, semilocal stand-ins for a hybrid", "method": {"name": "a meta-GGA made for gaps, starting from the crystal as relaxed in r²SCAN+U+rVV10 (U = 2.3 eV on Co)", "program": "VASP 6.6.1", "settings": {"functional": "HLE17"}, "run_in": "HLE17", "in_general": "Each meta-GGA is self-consistent on the ground state's structure and magnetic order, without spin–orbit coupling. In our tests against measured gaps, mean errors for s–p semiconductors and wide-gap insulators were: TASK +0.1 and −0.5 eV, mTASK +0.4 and +0.5, LAK −0.2 and −2.4, HLE17 −0.3 and −1.7, and r²SCAN −0.6 and −2.5. All were low for oxides with empty d shells, and TASK averaged −0.7 in oxides and fluorides. VASP gives the levels, and our own scripts find the band edges. Any check in GPAW calls Libxc through a wrapper of our own for LAK and HLE17, and makes some of its PAW files afresh.", "caveats": ["HLE17's authors scaled its exchange and correlation empirically, partly to match semiconductors' measured band gaps, and this crystal may have been among those used."]}, "structure": {"cell": {"a": 4.039, "c": 6.642}, "sites": [["Co", "1a", 0, 0, 0], ["I", "2d", "1/3", "2/3", 0.2357]], "relaxed_in": "r²SCAN+U+rVV10 (U = 2.3 eV on Co)", "starting_structure": "a calculated one from the Materials Project"}, "values": {"band_gap_in_HLE17_in_eV": 1.24, "excess_of_the_least_direct_gap_over_the_band_gap_in_HLE17_in_eV": 0.08}, "notes_on_the_results": {"notes": ["Band gap in HLE17, by VASP, on the structure and in the magnetic order that r²SCAN+U+rVV10 gave: 1.24 eV, indirect. The least direct gap is 1.31 eV. That is in the zone of the magnetic cell, which is twice as large as the crystal's primitive cell and folds its bands. It has no U, but was started by a run in r²SCAN with one, in the ground state's filling of the d orbitals, and kept that filling.", "Band gap in r²SCAN+U+rVV10 itself, by our DFT code in the ground state: 2.00 eV, indirect.", "Moments within atomic spheres in HLE17: Co 2.52 μB (r²SCAN+U+rVV10 has 2.62)."]}, "run_times": {"this_calculation": ["VASP, HLE17 ground state and band-edge search, including its r²SCAN+U start (6 atoms, 72 k-points, spin-polarised): 2.3 min on 16 vCPUs (AMD EPYC)."]}}